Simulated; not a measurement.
{"formula": "LaMg3As3", "space_group": "P6_3/mmc", "property": "relaxed structure and formation energy", "method": {"name": "r²SCAN+rVV10", "program": "dft", "known_error": "On compounds with a large volume per atom in our tests, it missed measured formation enthalpies by 0.06 eV per atom and volumes by 1.7% on average. Its competing phases and elements may have used any of our builds. Put on one zero, their energies agreed within 0.13 meV per atom in nine of ten, but about one magnetic run in fifty ended in another state."}, "notes": ["A learned potential took the relaxation's first steps, and DFT finished it. No distortion of lower symmetry was looked for, except any that an order of spins or orbitals brings, so the crystal may be unstable against one.", "The hull is built from a list of measured and predicted phases of these elements, in the same method. Most of those were relaxed by a learned potential and then loosely by DFT, which in a few left the potential's cell as it was.", "A label such as Mg1 counts that element's sites, in the structure's order.", "The formation energy is relative to double hcp La, hcp Mg and grey As."], "caution": "Some of these results are doubtful; see the notes after them.", "values": {"formation_energy_eV_per_atom": -1.062, "energy_above_hull_meV_per_atom": 19, "cohesive_energy_eV_per_atom": 3.76, "band_gap_eV": 1.06, "gap_is_direct": false, "least_direct_gap_eV": 1.56, "density_g_per_cm3": 4.1, "volume_Å3_per_atom": 25.26, "magnetic_order": "none", "dimensions_of_bonding": 3, "is_polar": false, "nearest_neighbours_Å": {"Mg–As": 2.52, "La–As": 3.09}, "neighbours": {"La": "6 As at 3.09 Å [LaAs₆ octahedron]", "Mg1": "3 As at 2.52 Å [MgAs₃ trigonal plane]", "Mg2": "4 As (1 at 2.55 and 3 at 2.72 Å) [MgAs₄ tetrahedron, angles 106 to 112°]", "As1": "5 Mg (3 at 2.52 and 2 at 2.55 Å)", "As2": "3 Mg at 2.72 Å and 3 La at 3.09 Å"}, "shortest_distances_of_other_pairs_Å": {"Mg–Mg": 3.58, "La–Mg": 3.78}, "lowest_mixture_of_other_formulas": [{"formula": "Mg3As2", "space_group": "Ia-3", "share_of_atoms": 0.714, "formation_energy_eV_per_atom": -0.78, "structure_is_from": "the Materials Project"}, {"formula": "LaAs", "space_group": "Fm-3m", "share_of_atoms": 0.286, "formation_energy_eV_per_atom": -1.834, "structure_is_from": "the Materials Project"}], "energy_above_that_mixture_meV_per_atom": 19}, "structure": {"cell": {"a": 4.36, "c": 21.48}, "sites": [["La", "2a", 0, 0, 0], ["Mg", "2c", "1/3", "2/3", 0.25], ["Mg", "4f", "1/3", "2/3", 0.6314], ["As", "2d", "1/3", "2/3", 0.75], ["As", "4f", "1/3", "2/3", 0.083]], "relaxed_in": "r²SCAN+rVV10", "before_relaxation": {"source": "a calculated one, made by putting other elements into a structure from the Materials Project or the Crystallography Open Database and relaxing it with the learned potential PET-OMat", "space_group": "P6_3/mmc", "cell": {"a": 4.415, "c": 21.52}, "sites": [["La", "2a", 0, 0, 0], ["Mg", "2c", "1/3", "2/3", 0.25], ["Mg", "4f", "1/3", "2/3", 0.6303], ["As", "2d", "1/3", "2/3", 0.75], ["As", "4f", "1/3", "2/3", 0.0817]]}}, "notes_on_the_results": {"notes": ["Through its 6 As, La shares edges with 6 La and 6 Mg, and corners with 6 Mg. Through its 3 As, Mg1 shares corners with 12 Mg (Mg–As–Mg 90 to 120°). Through its 4 As, Mg2 shares edges with 3 La, and corners with 3 La and 10 Mg (Mg–As–Mg 90 to 180°).", "Another structure of this formula, one from Alexandria in space group R-3, lies 11 meV per atom above the crystal.", "No moments survive from a start with parallel spins.", "The band gap is indirect, from Γ to M. The least direct gap lies at M.", "At its size, the gap in r²SCAN+rVV10 is typically 20 to 40% too narrow, by our tests, and can be under half the real one."]}, "run_times": {"relaxation_and_ground_state": ["The learned potential PET-MAD, first guess at the structure, which DFT may not use (14 atoms): 13 s on 4 vCPUs (AMD EPYC).", "r²SCAN+rVV10 single point, 2 runs (14 atoms): 10 s (162 k-points) and 50 s (54 k-points, spin-polarised) on 4 vCPUs (AMD EPYC).", "r²SCAN+rVV10 relaxation (14 atoms, 54 k-points, 4 steps): 16 s on 4 vCPUs (Intel Xeon 6975P-C).", "r²SCAN+rVV10 single point with band energies, 2 runs (14 atoms, 54 k-points): 15 s (bands at 33 k-points) and 37 s (bands at 8 k-points) on 4 vCPUs.", "Together these used 9.4 vCPU-minutes."]}}